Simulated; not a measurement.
{"kind": "the pinning of a ferroelectric domain wall by a point defect", "material": "AlN", "phase": "wurtzite (P6₃mc), whose non-polar parent has flat hexagonal layers. That phase is assumed, and needn't be the stable one, nor switch in practice", "condition": "a bulk crystal strained across its polar axis, by −2% in both directions, with c relaxed, as in a film", "wall": "180° wall on (21-30), an IDB* with a kink every 2½ cells, whose step moves those kinks", "defect": "a vacancy of N, with a charge of +1", "site": "at (0.667, 0.333, 0) of the non-polar parent's cell", "method": "Plane-wave PAW DFT at 0 K, with no applied field and no zero-point energy, in our DFT code, whose builds are named with the runs below. The main method is r²SCAN+rVV10, on whose forces the structures were relaxed. The periodic cell has 216 sites and two walls, and is 27 Å long. Its vectors are held at the clean cell's, midway through a step. The defect repeats every 8.0 Å along the wall, one to 81 Å², and every energy is for that area. A uniform background balances its charge, with no correction. Its images make a charged sheet, whose field can attract a wall that is more polarisable than a domain. One wall was put at 8 places, 1.0 Å apart. At each, the defect began on its own site, wherever the switching had carried that, and its diffusion wasn't searched. Deep in a domain the defect lies 8.3 Å or more from either wall. Each time DFT relaxed it, the learned potential PET-MAD then relaxed 11 shaken copies, and DFT tried the lowest other forms that it found, and those from the wall's other places, if any. A wall's stated distance leaves out any slide or lean of under a fifth of a step. At its lowest place, the host's moves and any empty site count from a clean cell whose wall lies only about there, which can shift them by 0.1 Å or more. A climbing elastic band joins each place to the next. It began on the clean wall's path, and on another too where PET-MAD found a lower one from other orders of the moving rows. The values in r²SCAN, PBEsol, LDA and HSE06 are single points on the main method's structures, stretched to each one's own lattice, which tend to agree better than separate relaxations would. Our DFT code's energies are on a shifted 2×2×1 k-mesh, at a cutoff of 540 eV (510 in HSE06). Its search for lower electronic states was on for each of those points. They began as closed shells, and all of the main method's were also tested with spin.", "numerical_checks": "For 55 cases in AlN, GaN and ZnO, a cell of 1.5 or 2 times the area, with longer columns, changed 54 bindings by 0.012 eV on average (7% of their mean size, and 0.15 eV at most, though some under 0.04 eV rose by half or more), and one by 0.22 eV, or 46% (GaN's N vacancy with a charge of +3, which took another form in the wider cell). But the barrier through the defect, less the clean wall's, fell in 46 of the 47 that have one, on average by about 100% of its mean size, and in nine enough to change its sign. For three defects in PbTiO₃, at 2.25 times the area, those two changes were 27% and 87%. For six at HfO₂'s Pbca wall, at twice the area, they were 7% and 104%, and for a charged vacancy the second changed sign. At another of HfO₂'s (010) walls three bindings fell by 8 to 38%, most for a charged vacancy that had held the wall partway through a step. So barriers, and such bindings, hold only for the cell that is named. Other walls of fluorites, and the niobates, hadn't been compared so. In 16 cases VASP's bindings on the same structures differed by 4% on average. Three times as many shaken copies changed none of 15 defects in AlN, HfO₂ and PbTiO₃ by over 1 meV, but shakes can miss a lower form altogether. Only fluorites can have had such starts, and the method says if they did. ", "series": ["The 180° wall on (21-30), an IDB* with a kink every 2½ cells, whose step moves those kinks, in AlN, a bulk crystal strained across its polar axis, by −2% in both directions, with c relaxed, as in a film, with a defect at (0.667, 0.333, 0) of the non-polar parent's cell, in a supercell of 216 sites, changing the defect", "The 180° wall on (21-30), an IDB* with a kink every 2½ cells, whose step moves those kinks, in AlN, with a vacancy of N, with a charge of +1, at (0.667, 0.333, 0) of the non-polar parent's cell, changing the biaxial strain"], "lab_check": "No measured barrier or binding energy was found, nor any directly measured wall energy, so those are unchecked. The main method met five of six marks on walls' structure and gap, which were set beforehand. At GaN's (10-10) wall one domain's Ga layers lie 7.5 pm along c from the other's N layers, against a measured 8 ± 1 (7% less), and the wall expands by 4.7 pm, against 0 ± 4, which is the miss (1.7% of the planes' spacing; Labat et al., doi:10.1021/acsnano.5b03857). That plane is lower than (11-20), as is seen. The gap there is unchanged within 0.4%, where luminescence suggests a fall of 0.55% (arXiv:1607.04036). That met its mark only barely, so small changes of a gap shouldn't be trusted. In GaN with 31% Sc, the steps between facing columns are 2% larger for the metals, and 15% smaller for N, than those imaged in a film that its authors modelled at that share (arXiv:2312.08645).", "frame": "The wall lies in the xy plane, with the domain A above it and B below, and a step moves it upwards, so that B grows. From the non-polar parent, A's cations are shifted against its anions towards +x, and B's towards −x, and at a 90° wall both towards +z as well. A row is a line of atoms along x.", "meanings": "The binding energy is how far the lowest of the wall's places lies below the defect deep in the domain that it prefers. It's about zero or negative for a defect that repels the wall. The highest climb is the largest rise from any place to a later one as the wall passes, where steps beyond those calculated are taken to have the clean barrier.", "binding_energy_eV": {"r²SCAN+rVV10": 0.283, "r²SCAN": 0.274, "PBEsol": 0.253, "LDA": 0.264, "HSE06": 0.267}, "energy_deep_in_B_less_that_deep_in_A_eV": {"r²SCAN+rVV10": 0.0, "r²SCAN": 0.0, "PBEsol": 0.0, "LDA": 0.0, "HSE06": 0.0}, "clean_wall's_barrier_eV": {"r²SCAN+rVV10": 1.251, "r²SCAN": 1.248, "PBEsol": 1.161, "LDA": 1.209, "HSE06": 1.235}, "barrier_of_the_step_through_the_defect_upwards_and_downwards_eV": {"r²SCAN+rVV10": [0.763, 0.758], "r²SCAN": [0.779, 0.775], "PBEsol": [0.686, 0.681], "LDA": [0.701, 0.696], "HSE06": [0.753, 0.749]}, "highest_climb_to_pass_the_defect_upwards_and_downwards_eV": {"r²SCAN+rVV10": [1.547, 1.576], "r²SCAN": [1.535, 1.569], "PBEsol": [1.43, 1.451], "LDA": [1.489, 1.509], "HSE06": [1.513, 1.55]}, "agreement": "The methods agree on the sign of the defect's binding energy to the wall, and span 11% of the largest value. The methods agree on the sign of the barrier of the step through the defect, as the mean of its two directions, less the clean wall's, and span 8% of the largest value. The methods agree on the sign of the highest climb to pass the defect, in the harder direction, less the clean wall's barrier, and span 11% of the largest value.", "as_the_wall_passes": {"states": ["defect deep in A", "wall 3.6 Å below the defect", "top of band 1", "wall 2.7 Å below the defect", "top of band 2", "wall 1.7 Å below the defect", "top of band 3", "wall 0.7 Å below the defect", "top of band 4", "wall 0.3 Å above the defect", "top of band 5", "wall 1.3 Å above the defect", "top of band 6", "wall 2.3 Å above the defect", "top of band 7", "wall 3.3 Å above the defect", "defect deep in B"], "energies_eV": {"r²SCAN+rVV10": [0.0, 0.001, 1.293, 0.032, 1.274, 0.02, 1.042, -0.271, 0.491, -0.267, 0.99, -0.283, 1.02, 0.024, 1.264, -0.018, 0.0], "r²SCAN": [0.0, 0.001, 1.294, 0.036, 1.279, 0.025, 1.048, -0.262, 0.517, -0.258, 0.994, -0.274, 1.025, 0.027, 1.26, -0.019, 0.0], "PBEsol": [0.0, 0.002, 1.198, 0.027, 1.174, 0.011, 0.96, -0.245, 0.441, -0.241, 0.929, -0.253, 0.942, 0.02, 1.177, -0.014, 0.0], "LDA": [0.0, 0.002, 1.245, 0.027, 1.22, 0.011, 0.999, -0.255, 0.446, -0.25, 0.966, -0.264, 0.982, 0.02, 1.225, -0.014, 0.0], "HSE06": [0.0, 0.0, 1.283, 0.039, 1.27, 0.031, 1.049, -0.249, 0.504, -0.244, 0.989, -0.267, 1.021, 0.03, 1.246, -0.019, 0.0]}}, "in_r²SCAN+rVV10": {"clean_wall_energy_mJ_per_m2": 322, "single_domain": {"lattice_Å": {"a": 3.042, "c": 5.026}, "tensile_stress_GPa": {"a": -10.6, "c": 0.0}, "change_of_polarisation_as_the_wall_passes_by_Berry_phases_µC_per_cm2": 289.3}, "deep_in_A": {"a vacancy of N": {"distances_of_the_nearest_counter_ions_from_the_empty_site_Å": [1.88, 1.89, 1.89, 1.97, 3.17]}, "furthest_move_of_a_host_atom": "Al, by 0.09 Å"}, "deep_in_B": {"a vacancy of N": {"distances_of_the_nearest_counter_ions_from_the_empty_site_Å": [1.88, 1.89, 1.89, 1.97, 3.17]}, "furthest_move_of_a_host_atom": "Al, by 0.08 Å"}, "at_the_lowest_of_the_wall's_places": {"a vacancy of N": {"distances_of_the_nearest_counter_ions_from_the_empty_site_Å": [1.81, 1.81, 1.82, 2.15, 3.15]}, "furthest_move_of_a_host_atom": "Al, by 0.24 Å"}}, "from_the_last_filled_level_to_the_first_empty_one_on_the_k-mesh_deep_in_A_deep_in_B_and_at_the_lowest_place_eV": {"about": "The charged sheet bends the bands across this cell, which can narrow these by 1 eV or more, and in a squat cell its images can widen them. So they're neither the crystal's gap nor a lone defect's level.", "r²SCAN+rVV10": [3.9, 3.9, 4.05], "HSE06": [4.58, 4.58, 4.69], "with_the_walls_and_no_defect": {"r²SCAN+rVV10": 5.92, "HSE06": 6.68}}, "structure_in_r²SCAN+rVV10": {"about": "The atoms within 3.9 Å of the defect at the lowest of the wall's places, in Å from it.", "atoms": ["Al -0.623 -1.673 -0.282", "Al 0.086 0.590 1.713", "Al -0.619 1.153 -1.271", "Al 2.151 0.008 0.013", "N 1.967 0.580 1.716", "N 0.015 0.580 -2.914", "N 0.012 -2.268 -1.927", "N 0.006 -2.833 0.995", "N 0.018 2.863 -0.944", "N -2.493 -1.691 -0.291", "N -2.494 1.160 -1.279", "N 2.534 -1.728 -0.299", "N 2.532 1.179 -1.307", "N -0.531 -0.558 3.013", "N -0.507 2.282 2.051", "Al -3.151 0.005 -0.002", "Al -0.611 -1.140 -3.287", "N -3.035 0.595 1.741", "Al 1.903 -2.290 -1.972", "Al 1.905 0.584 -2.969", "Al 0.094 -2.277 2.768", "Al 1.898 2.894 -0.961", "Al 1.907 -2.879 1.011", "Al -0.612 3.511 0.672"]}, "run_times": ["r²SCAN+rVV10 relaxation of the unit cell in our DFT code, with starts or steps proposed by the learned potential PET-MAD, and its Berry phases, 2 runs (4 atoms): 26 to 32 s each on 8 vCPUs (AMD EPYC).", "r²SCAN+rVV10 relaxations and elastic bands of a clean wall in our DFT code, with starts or steps proposed by the learned potential PET-MAD (108 atoms): 1,051 s on 8 vCPUs (AMD EPYC).", "r²SCAN+rVV10 single points in our DFT code, with a search for lower electronic states (108 atoms): 88 s on 8 vCPUs (AMD EPYC).", "r²SCAN+rVV10 relaxations and elastic bands of the clean wall in the defect's cell, in our DFT code, with starts or steps proposed by the learned potential PET-MAD (216 atoms): 2,260 s on 16 vCPUs (AMD EPYC).", "r²SCAN+rVV10 relaxations of the defect with the wall at one place, in our DFT code, with starts or steps proposed by the learned potential PET-MAD, 10 runs (215 atoms): 104 to 832 s each on 16 vCPUs (AMD EPYC, Intel Xeon).", "r²SCAN+rVV10 relaxations in our DFT code, where the defect's forms at the wall's places differed, from each other's: 5 s on 16 vCPUs (AMD EPYC).", "r²SCAN+rVV10 elastic bands of one step of the wall, in our DFT code, with starts or steps proposed by the learned potential PET-MAD, 7 runs (215 atoms): 533 to 2,263 s each on 16 vCPUs (AMD EPYC, Intel Xeon).", "r²SCAN+rVV10 single points in our DFT code, with a search for lower electronic states, 2 runs (215 to 216 atoms): 240 to 3,511 s each on 16 vCPUs (AMD EPYC, Intel Xeon).", "r²SCAN relaxation of the unit cell in our DFT code, with starts or steps proposed by the learned potential PET-MAD, and its Berry phases, 2 runs (4 atoms): 22 to 27 s each on 8 vCPUs (AMD EPYC).", "r²SCAN single points in our DFT code, with a search for lower electronic states, 2 runs (215 to 216 atoms): 301 to 1,138 s each on 16 vCPUs (Intel Xeon).", "PBEsol relaxation of the unit cell in our DFT code, with starts or steps proposed by the learned potential PET-MAD, and its Berry phases, 2 runs (4 atoms): 20 to 27 s each on 8 vCPUs (AMD EPYC).", "PBEsol single points in our DFT code, with a search for lower electronic states, 2 runs (215 to 216 atoms): 172 to 767 s each on 16 vCPUs (AMD EPYC, Intel Xeon).", "LDA relaxation of the unit cell in our DFT code, with starts or steps proposed by the learned potential PET-MAD, and its Berry phases, 2 runs (4 atoms): 17 to 25 s each on 8 vCPUs (AMD EPYC).", "LDA single points in our DFT code, with a search for lower electronic states, 2 runs (215 to 216 atoms): 329 to 346 s each on 16 vCPUs (AMD EPYC, Intel Xeon).", "HSE06 relaxation of the unit cell in our DFT code, with starts or steps proposed by the learned potential PET-MAD, 2 runs (4 atoms): 19 to 24 s each on 8 vCPUs (AMD EPYC).", "HSE06 single points in our DFT code, with a search for lower electronic states (216 atoms): 5,273 s on 16 vCPUs (Intel Xeon).", "HSE06 single points in our DFT code, with a search for lower electronic states (215 atoms): 175 s on one H100."]}